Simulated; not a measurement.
{"formula": "TlCu2AsCl6", "space_group": "R-3", "property": "refractive index and optical absorption", "method": {"name": "r²SCAN+rVV10 by independent particles, moved to HSE06's gap, without excitons, local fields, phonons or spin–orbit coupling", "program": "dft", "known_error": "In our tests on 54 crystals with direct gaps over 1.2 eV, it missed the refractive index measured below the gap by 3% on average, while Abbe numbers were about a quarter too high, and absorption near the edge was often only half the measured."}, "notes": ["The onsets share the error of HSE06's gap. In our tests on 80 compounds of Cu or Ag, HSE06 missed the measured gap by 0.35 eV on average, and was usually too narrow.", "In our tests on five halides of Tl or Pb, HSE06's gap with the coupling was 0.4 to 1.0 eV narrower than the measured one.", "The remaining notes are on the crystal's structure and ground state.", "r²SCAN binds monovalent Cu in halides too weakly against divalent Cu and the metal, by 0.3 to 0.5 eV for each Cu atom in our tests against measurement. So it makes the real CuCl, CuBr and CuI unstable, and halides with less Cu too stable.", "r²SCAN+rVV10 puts Cu's and Ag's filled d levels too high, so such a compound's gap is typically 1 to 2 eV too narrow, and can close.", "With spin–orbit coupling a gap in r²SCAN+rVV10 is usually too narrow, so it needn't be nearer the real one than the gap without."], "caution": "Some of these results are doubtful; see the notes after them.", "structure": {"cell": {"a": 6.785, "c": 19.319}, "sites": [["Tl", "3a", 0, 0, 0], ["Cu", "6c", 0, 0, 0.234], ["As", "3b", 0, 0, 0.5], ["Cl", "18f", 0.0131, 0.383, 0.0918]], "relaxed_in": "r²SCAN+rVV10", "starting_structure": "a calculated one from the Alexandria database"}, "values": {"refractive_index_at_long_wavelengths": 2.18, "electronic_permittivity": 4.74, "refractive_index_at_589_nm": 2.34, "refractive_index_at_589_nm_by_polarisation": {"across c": 2.42, "along c": 2.15}, "birefringence_at_long_wavelengths": 0.201, "birefringence_at_589_nm": 0.275, "abbe_number": 8.2, "onset_of_direct_absorption_at_1_per_μm_eV": 3.13, "onset_above_band_gap_eV": 0.09, "onset_of_direct_absorption_at_10_per_μm_eV": 3.22, "direct_absorption_at_589_nm_per_μm": 0, "efficiency_of_an_ideal_solar_cell_0.5_μm_thick_by_direct_absorption_percent": 3.2}, "ground_state": {"method": "r²SCAN+rVV10", "program": "dft", "energy_above_hull_meV_per_atom": 94, "magnetic_order": "none"}, "notes_on_the_results": {"notes": ["Every transition is moved up by 1.15 eV, which makes the least direct gap 3.11 eV, as in HSE06. The band gap in HSE06 is 3.03 eV, and without phonons nothing is absorbed between the two.", "The transition across r²SCAN+rVV10's least direct gap, at Γ, is allowed: its Kane energy 2|p|²/m is 1.01 eV, as a mean over polarisations (1.5 across c and 0.00 along c). That is summed over the 2 transitions within about 0.03 eV of the lowest.", "The polarisations' onsets lie close together: their spread, from where one reaches 1 per μm to where all do, is 0.07 eV.", "Up to 10 eV, the mean ε₂, smoothed by 0.1 eV, has 5 peaks, of which the lowest in energy and the most prominent are 6.0 at 3.6 eV, 6.3 at 4.0 eV, 3.9 at 6.0 eV and 5.4 at 7.7 eV.", "Sunlight (AM1.5G) offers 1.7 mA/cm² above the band gap of 3.03 eV, of which a film 500 nm thick on a mirror, with no reflection at its front, absorbs 1.3 by direct transitions. With only the radiative loss of a perfect absorber with that gap, a film's efficiency would be 3.2%.", "Spin–orbit coupling, which is left out, narrows the least direct gap by 0.10 eV, and may move the onsets by as much."]}, "run_times": {"this_property": ["HSE06 single point with band energies (10 atoms, 50 k-points, bands at 3 k-points): 32 s on 16 vCPUs (Intel Xeon).", "r²SCAN+rVV10 single point with independent-particle optics (10 atoms, 4×4×4 k-mesh, 101 bands, k·p interpolation between the k-points): 49 s on 4 vCPUs (Intel Xeon).", "r²SCAN+rVV10 single point with independent-particle optics (10 atoms, 4×4×4 k-mesh, 1 k-point for the optics, 19 empty bands): 41 s on 4 vCPUs (Intel Xeon).", "Together these used 15 vCPU-minutes."]}}